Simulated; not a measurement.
{"formula": "InSb", "space_group": "F-43m", "property": "a dopant's or impurity's charge states, levels and formation energy", "of": {"defect": "As on In's site"}, "series": ["Guests on In's site in InSb (F-43m)", "As on In's site in different crystals"], "results": {"r²SCAN+rVV10": {"method": {"name": "r²SCAN+rVV10 supercell at one k-point, searched from several starting structures in PBEsol, corrected for its size, and set against HSE06's band edges, with the energies of the states that are stable or nearly so from a larger supercell of 128 atoms at four k-points", "program": "VASP 6.6.1 for the supercells and the alignment of the band edges, and our DFT code for the host's permittivities, gap in HSE06 and competing phases, with our own scripts for the search, the relaxations and the size correction", "known_error": "As it's run here, against 16 measured levels of s and p elements on a site (12 in Si or Ge), this method was 0.09 eV off on average, or 7% of the gap (34% at worst), where guessing mid-gap is 31% off. That passed our mark. It gave no value for 2 more. For impurities of all sorts it missed our pass mark in Ge, since it lacked over a fifth of the levels and it often mistook the change from one guest to another: 29 levels were 24% of the gap off on average, and mostly too high. The tests of the method as it's run here weren't blind: the calculation, and our rules for which values count, were refined after results on those cases had been seen, though nothing was fitted to them. Formation energies were checked only for 8 interstitial 3d metals in Si, and were 0.43 eV (16%) from measured ones on average, and mostly too low.", "formation_energies": "They are VASP's, all raised by 0.01 eV, which is our DFT code's difference from it on single points at a charge of +1, each with its own elements. That is because VASP's PAW files here are lighter."}, "values": {"host_band_gap_in_HSE06_eV": 0.36, "stable_charges": [2, 1, 0], "transition_levels": [{"charges": "+2/+1", "above_valence_band_eV": 0.01, "below_conduction_band_eV": 0.35}, {"charges": "+1/0", "above_valence_band_eV": 0.34, "below_conduction_band_eV": 0.02}], "formation_energy_with_fermi_level_at_valence_band_top_eV": {"+2": 1.25, "+1": 1.26, "0": 1.6, "-1": 2.78}, "formation_energy_with_fermi_level_in_mid_gap_eV": 1.44, "growth_for_these_energies": {"favours_the_defect": "most", "chemical_potentials_from_elements_at_0_K_eV": {"As": -0.32, "In": -0.41}, "in_equilibrium_with": ["elemental Sb", "solid InAs from the Materials Project"]}, "unpaired_electrons": {"+2": 0, "+1": 1, "0": 0}}, "bader_charges": {"method": "Bader's partition of r²SCAN+rVV10's density in our DFT code, on VASP's structures and spins, in units of e. They are usually much smaller than formal charges.", "by_the_cell's_charge": {"+2": {"guest": -0.29, "atom_that_it_replaces": 0.53, "nearest_neighbours": [{"element": "Sb", "count": 4, "mean_charge": -0.21, "in_the_perfect_crystal": -0.53}]}, "+1": {"guest": -0.2, "atom_that_it_replaces": 0.53, "nearest_neighbours": [{"element": "Sb", "count": 4, "mean_charge": -0.28, "in_the_perfect_crystal": -0.53}]}, "0": {"guest": -0.13, "atom_that_it_replaces": 0.53, "nearest_neighbours": [{"element": "Sb", "count": 4, "mean_charge": -0.35, "in_the_perfect_crystal": -0.53}]}}}, "second_code": {"method": "Our DFT code repeated the stable states in r²SCAN+rVV10 as single points on VASP's structures and spins, with its own PAW files and its own energies of the elements. It then searched each for a lower electronic state, with the spin free and the atoms held. The structures, the band edges, any change in a larger supercell and any hydrogen-like estimate are taken from the first calculation, so those aren't checked.", "levels_above_valence_band": {"(+2/+1)": {"VASP_eV": 0.01, "dft_eV": 0.01, "difference_as_percent_of_the_gap": 2.2}, "(+1/0)": {"VASP_eV": 0.34, "dft_eV": 0.36, "difference_as_percent_of_the_gap": 3.0}}, "formation_energy_from_the_elements_in_mid_gap": {"VASP_eV": 1.52, "dft_eV": 1.53, "difference_as_percent": 0.8}, "search_by_charge": {"+2": "It found no state more than 0.05 eV lower.", "+1": "It found no state more than 0.05 eV lower.", "0": "It found no state more than 0.05 eV lower."}}}, "HSE06": {"method": {"name": "HSE06 supercell at one k-point, with the atoms relaxed from where r²SCAN+rVV10 left them after a search in PBEsol, and corrected for its size, with r²SCAN+rVV10's changes of energy in a larger supercell of 128 atoms at four k-points", "program": "Our DFT code, after the semilocal runs in VASP 6.6.1, with our own scripts for the search, the relaxations and the size correction", "known_error": "As it's run here, against 18 measured levels of s and p elements on a site (13 in Si or Ge), this method was 0.08 eV off on average, or 9% of the gap (36% at worst), and mostly too high, where guessing mid-gap is 32% off. That passed our mark. For impurities of all sorts it missed our pass mark in Ge, since it lacked over a fifth of the levels and it often mistook the change from one guest to another: 30 levels were 24% of the gap off on average, and mostly too high. The tests of the method as it's run here weren't blind: the calculation, and our rules for which values count, were refined after results on those cases had been seen, though nothing was fitted to them."}, "values": {"host_band_gap_eV": 0.36, "stable_charges": [2, 1, 0], "transition_levels": [{"charges": "+2/+1", "above_valence_band_eV": 0.03, "below_conduction_band_eV": 0.33}, {"charges": "+1/0", "above_valence_band_eV": 0.34, "below_conduction_band_eV": 0.02}]}}, "DD-RSH-CAM": {"method": {"name": "DD-RSH-CAM supercell at one k-point, with the atoms relaxed from where r²SCAN+rVV10 left them after a search in PBEsol, and corrected for its size, with r²SCAN+rVV10's changes of energy in a larger supercell of 128 atoms at four k-points", "program": "Our DFT code, after the semilocal runs in VASP 6.6.1, with our own scripts for the search, the relaxations and the size correction", "known_error": "As it's run here, against 16 measured levels of s and p elements on a site (13 in Si or Ge), this method was 0.10 eV off on average, or 10% of the gap (42% at worst), and mostly too high, where guessing mid-gap is 31% off. That passed our mark. It gave no value for 2 more. For impurities of all sorts it missed our pass mark in Ge, since it lacked over a fifth of the levels and it often mistook the change from one guest to another: 30 levels were 23% of the gap off on average, and mostly too high. The tests of the method as it's run here weren't blind: the calculation, and our rules for which values count, were refined after results on those cases had been seen, though nothing was fitted to them."}, "values": {"host_band_gap_eV": 0.44, "stable_charges": [2, 1, 0], "transition_levels": [{"charges": "+2/+1", "above_valence_band_eV": 0.03, "below_conduction_band_eV": 0.41}, {"charges": "+1/0", "above_valence_band_eV": 0.34, "below_conduction_band_eV": 0.1}]}}}, "agreement": "The functionals r²SCAN+rVV10, HSE06 and DD-RSH-CAM agree that this defect can turn positive (a donor level), and that it is stable at a charge of +2, +1 and 0. A level counts here however deep it is, and needn't dope the crystal. Of the levels that can be compared, (+1/0) differs most: r²SCAN+rVV10, HSE06 and DD-RSH-CAM put it 94%, 94% and 77% of the way up their gaps, and differ by 17% of the gap. These results aren't independent: the hybrids start from r²SCAN+rVV10's structures and spins, or from each other's, and try no other charge, and r²SCAN+rVV10 takes HSE06's band edges.", "formation_energy_from_the_elements_in_mid_gap": {"about": "The guest comes from its element at 0 K, and any atom that it replaces returns to its own, so no compound limits their chemical potentials. The Fermi level is in the middle of HSE06's gap, and each method has its own lowest charge there. The elements have r²SCAN's structures and magnetic orders in each method, but for weak moments and moves worth under 0.05 eV, and any change that r²SCAN found in a larger supercell is added in each. Unless it's noted otherwise, the r²SCAN and rev-vdW-DF2 values are VASP's, shifted by our DFT code's difference from it on single points in r²SCAN. The HSE06 value comes from the same code and supercells as its levels, with no dispersion forces. The rev-vdW-DF2 value comes from single points in VASP on r²SCAN's structures and spins, at each charge within 0.5 eV of the lowest in r²SCAN. HSE06's and rev-vdW-DF2's formation energies haven't been checked against measurements.", "r²SCAN+rVV10": {"program": "VASP, shifted towards our DFT code", "charge": 1, "energy_eV": 1.53}, "HSE06": {"program": "our DFT code", "charge": 1, "energy_eV": 1.6, "by_charge_with_fermi_level_at_valence_band_top_eV": {"+2": 1.39, "+1": 1.42, "0": 1.76}}, "rev-vdW-DF2": {"program": "VASP, shifted towards our DFT code", "charge": 1, "energy_eV": 1.12}, "agreement": {"on_the_sign": "they agree", "spread_eV": 0.48, "spread_as_percent_of_the_mean_size": 34}}, "explaining_quantities": {"about": "These are for the first supercell, and the charges that came out stable, except those whose energy is only an estimate. Each functional relaxes from the last one's structure, and stops once it's predicted to gain under 8 meV more (16 in r²SCAN, after its first step), so distances may be a few hundredths of an Å off its own minimum, or still the last one's. One k-point can split bonds that should be equal, by as much as 6% for a soft centre in a narrow gap, and so a splitting of that size doesn't show a real distortion. A guest's move off its site may be false too. Orbitals are Kohn–Sham ones at the supercell's one k-point, which misses the band edges, and count from that functional's own valence-band top with no correction for the cell's charge, so they aren't transition levels. The nearest atoms needn't all be bonded.", "host_band_edges_on_r²SCAN+rVV10's_structure_with_the_mean_potentials_aligned": {"r²SCAN+rVV10": {"valence_band_top_eV": 0.0, "conduction_band_bottom_eV": 0.11}, "HSE06": {"valence_band_top_eV": -0.2, "conduction_band_bottom_eV": 0.16}}, "host_static_permittivity_in_HSE06_principal_values": [16.0, 16.0, 16.0], "r²SCAN+rVV10": {"moments_and_shares": "within VASP's atomic spheres", "nearest_atoms_of_the_replaced_atom_Å": {"Sb": [2.82, 2.82, 2.82, 2.82]}, "by_charge": {"+2": {"nearest_atoms_Å": {"Sb": [2.74, 2.75, 2.76, 2.76]}, "guest_off_its_site_Å": 0.0, "largest_move_of_a_host_atom_Å": 0.1, "the_cell's_moment_μB": 0, "highest_filled_orbital": {"eV": -0.18, "percent_on_the_guest": 1}, "lowest_empty_orbital": {"eV": -0.02, "percent_on_the_guest": 16}}, "+1": {"no_atom_moved_in_this_functional": true, "nearest_atoms_Å": {"Sb": [2.75, 2.75, 2.79, 2.79]}, "guest_off_its_site_Å": 0.05, "largest_move_of_a_host_atom_Å": 0.11, "the_cell's_moment_μB": 1, "moment_on_the_guest_μB": 0.06, "highest_filled_orbital": {"eV": -0.13, "percent_on_the_guest": 14}, "lowest_empty_orbital": {"eV": 0.15, "percent_on_the_guest": 16}}, "0": {"no_atom_moved_in_this_functional": true, "nearest_atoms_Å": {"Sb": [2.75, 2.75, 2.82, 2.82]}, "guest_off_its_site_Å": 0.16, "largest_move_of_a_host_atom_Å": 0.21, "the_cell's_moment_μB": 0, "highest_filled_orbital": {"eV": 0.04, "percent_on_the_guest": 16}, "lowest_empty_orbital": {"eV": 1.07, "percent_on_the_guest": 12}}}}, "HSE06": {"moments_and_shares": "Hirshfeld's and Voronoi's, in our DFT code", "nearest_atoms_of_the_replaced_atom_Å": {"Sb": [2.82, 2.82, 2.82, 2.82]}, "by_charge": {"+2": {"nearest_atoms_Å": {"Sb": [2.74, 2.74, 2.74, 2.74]}, "guest_off_its_site_Å": 0.0, "largest_move_of_a_host_atom_Å": 0.09, "the_cell's_moment_μB": 0, "highest_filled_orbital": {"eV": -0.24, "percent_on_the_guest": 1}, "lowest_empty_orbital": {"eV": 0.34, "percent_on_the_guest": 12}}, "+1": {"no_atom_moved_in_this_functional": true, "nearest_atoms_Å": {"Sb": [2.75, 2.75, 2.79, 2.79]}, "guest_off_its_site_Å": 0.05, "largest_move_of_a_host_atom_Å": 0.11, "the_cell's_moment_μB": 1, "moment_on_the_guest_μB": 0.08, "highest_filled_orbital": {"eV": -0.04, "percent_on_the_guest": 12}, "lowest_empty_orbital": {"eV": 0.48, "percent_on_the_guest": 11}}, "0": {"no_atom_moved_in_this_functional": true, "nearest_atoms_Å": {"Sb": [2.75, 2.75, 2.82, 2.82]}, "guest_off_its_site_Å": 0.16, "largest_move_of_a_host_atom_Å": 0.21, "the_cell's_moment_μB": 0, "highest_filled_orbital": {"eV": 0.11, "percent_on_the_guest": 11}, "lowest_empty_orbital": {"eV": 1.42, "percent_on_the_guest": 12}}}}, "DD-RSH-CAM": {"moments_and_shares": "Hirshfeld's and Voronoi's, in our DFT code", "nearest_atoms_of_the_replaced_atom_Å": {"Sb": [2.82, 2.82, 2.82, 2.82]}, "by_charge": {"+2": {"nearest_atoms_Å": {"Sb": [2.73, 2.73, 2.73, 2.73]}, "guest_off_its_site_Å": 0.0, "largest_move_of_a_host_atom_Å": 0.1, "the_cell's_moment_μB": 0, "highest_filled_orbital": {"eV": -0.22, "percent_on_the_guest": 0}, "lowest_empty_orbital": {"eV": 0.34, "percent_on_the_guest": 11}}, "+1": {"no_atom_moved_in_this_functional": true, "nearest_atoms_Å": {"Sb": [2.75, 2.75, 2.79, 2.79]}, "guest_off_its_site_Å": 0.05, "largest_move_of_a_host_atom_Å": 0.11, "the_cell's_moment_μB": 1, "moment_on_the_guest_μB": 0.09, "highest_filled_orbital": {"eV": -0.05, "percent_on_the_guest": 11}, "lowest_empty_orbital": {"eV": 0.48, "percent_on_the_guest": 11}}, "0": {"no_atom_moved_in_this_functional": true, "nearest_atoms_Å": {"Sb": [2.75, 2.75, 2.82, 2.82]}, "guest_off_its_site_Å": 0.16, "largest_move_of_a_host_atom_Å": 0.21, "the_cell's_moment_μB": 0, "highest_filled_orbital": {"eV": 0.1, "percent_on_the_guest": 11}, "lowest_empty_orbital": {"eV": 1.43, "percent_on_the_guest": 13}}}}}, "structure": {"host": {"relaxed_in": "r²SCAN+rVV10", "relaxed_by": "our DFT code", "cell": {"a": 6.521}, "sites": [["In", "4a", 0, 0, 0], ["Sb", "4c", 0.25, 0.25, 0.25]], "starting_structure": "a measured one from the Crystallography Open Database"}, "defect_in_r²SCAN+rVV10": {"supercell_vectors_Å": [[9.781, 0.0, -9.781], [0.0, 9.781, -9.781], [9.781, 9.781, 0.0]], "the_16_nearest_atoms_from_the_guest_by_charge_Å": {"+2": [["Sb", 1.56, 1.59, 1.6], ["Sb", -1.57, 1.59, -1.6], ["Sb", -1.6, -1.59, 1.59], ["Sb", 1.6, -1.59, -1.59], ["In", 3.24, 3.26, -0.05], ["In", -3.25, 3.26, 0.05], ["In", 3.25, -0.06, 3.27], ["In", -3.25, -0.06, -3.27], ["In", 0.04, -3.27, 3.27], ["In", -0.04, -3.27, -3.27], ["In", 0.09, 3.27, -3.27], ["In", -3.27, -3.28, -0.06], ["In", -3.28, 0.06, 3.27], ["In", 3.28, 0.06, -3.27], ["In", 3.27, -3.28, 0.06], ["In", -0.1, 3.27, 3.28]], "+1": [["Sb", 1.55, 1.65, 1.56], ["Sb", -1.55, 1.66, -1.55], ["Sb", -1.64, -1.53, 1.66], ["Sb", 1.67, -1.53, -1.63], ["In", -3.22, 0.02, -3.23], ["In", 0.01, -3.21, -3.25], ["In", -3.26, -3.21, 0.0], ["In", 0.01, -3.21, 3.27], ["In", 3.27, -3.22, 0.02], ["In", 3.24, 0.02, 3.25], ["In", 3.24, 3.31, -0.04], ["In", -3.25, 3.31, 0.05], ["In", 0.06, 3.31, -3.26], ["In", -0.06, 3.31, 3.27], ["In", -3.29, 0.09, 3.29], ["In", 3.3, 0.09, -3.29]], "0": [["Sb", 1.53, 1.69, 1.53], ["Sb", -1.49, 1.77, -1.49], ["Sb", -1.67, -1.42, 1.77], ["Sb", 1.78, -1.42, -1.66], ["In", 0.11, -3.1, -3.22], ["In", -3.23, -3.1, 0.11], ["In", -3.18, 0.16, -3.18], ["In", -0.02, -3.11, 3.31], ["In", 3.31, -3.12, -0.01], ["In", 3.24, 0.13, 3.24], ["In", 0.08, 3.39, -3.21], ["In", -3.21, 3.39, 0.09], ["In", -0.02, 3.36, 3.25], ["In", 3.26, 3.37, -0.03], ["In", -3.3, 0.18, 3.36], ["In", 3.37, 0.18, -3.3]]}}}, "notes": {"on all the methods": ["Charges from +2 to −4 were calculated, in a supercell of 54 atoms whose images lie 13.8 Å apart. There, at one mean-value k-point, away from Γ, VASP relaxed 52 defect structures with PBEsol, and then, with r²SCAN+rVV10, the best at each charge that the defect held. A relaxation stops, often at its first step in the second functional, once it is predicted to gain under 4 meV more in the first or 8 meV in the second (16 after its first step), and that gain is counted. One that runs out of steps may have up to 50 meV left. The size correction (after Kumagai and Oba) uses a static permittivity of 16.0, from our DFT code's perturbation theory with HSE06. That permittivity may not be converged. Of the structures in PBEsol, 20 began from random distortions, at charges of +2, +1 and 0. Where PBEsol left other forms near the best there, the lowest few were relaxed in r²SCAN+rVV10 too. Last, three in PBEsol began from the best structure of a nearby charge. That stage found no clearly lower state that is counted.", "At a charge of −4 at least one starting structure didn't settle, or moved atoms too far out for this cell, and is left out. That near the valence-band top, and at so high a charge, (+2/+1) may not lie in the gap at all, given the error of the correction for the cell's size. No sure result came of the search for a distortion that traps an electron at a charge of +2, so a lower state at a charge of +1 may have been missed.", "Only the nearest neighbours are listed, so longer bonds may be left out.", "Every value leaves out spin–orbit coupling.", "The host was relaxed with its symmetry kept. On a coarser k-mesh that both codes took, VASP's gap with the supercell's PAW files differs from our DFT code's in HSE06 by +0.021 eV (+5.8%), and in DD-RSH-CAM by +0.098 eV (+22.5%). The conduction-band bottom is set by our DFT code's gap, so depths below it from VASP's cells would change by as much against VASP's own.", "DD-RSH-CAM's share of exact exchange comes from the electronic permittivity in HSE06, since r²SCAN nearly closes the gap, and wasn't made self-consistent. Fitted to the screening in the random-phase approximation on r²SCAN's bands, its inverse range is 1.12 Å⁻¹.", "Spin–orbit coupling closes the host's gap in r²SCAN, or nearly does, and may invert its bands, so that gap's change may understate how far the edges move.", "The search can still miss a lower structure. In 91 settled defects of a random sample, twelve further random starting structures at each charge that they held lowered the least energy at some Fermi level by over 0.1 eV in 11, in r²SCAN's first supercell. The median of those falls was 0.4 eV (17% of the gap), and the largest 1.9 eV. Counting unstable charges too, 27 of 424 states fell by over 0.1 eV. This record's values include no such further random structures.", "To scale any error here, 0.1 eV is 28% of this crystal's gap in HSE06. The tests and other runs of ours that the methods' notes cite mostly used earlier builds of the programs."], "on r²SCAN+rVV10": ["Aligned by the mean electrostatic potential, HSE06's valence-band top lies 0.20 eV below r²SCAN+rVV10's, and its conduction-band bottom 0.05 eV above r²SCAN+rVV10's, whose gap is 0.11 eV with the supercell's settings. Spin–orbit coupling is left out, and may narrow that gap by up to a few tenths of an eV. Unless it is said below, a deep level stays put while those edges move, so its depth changes by that edge's shift.", "With r²SCAN+rVV10, VASP also relaxed the states that are stable or nearly so in a larger supercell, of 128 atoms whose images lie 18.4 Å apart, and corrected them likewise. That changed their energies by −0.09 eV at +2, +0.03 eV at +1 and +0.16 eV at 0. In that cell they and the perfect crystal were last relaxed with four k-points in place of one, which by itself changed their energies by up to 0.05 eV. The results include those changes, while the structures are the first cell's. Any other charge takes the change of the nearest one that was repeated. Counting from the valence-band top, the first cell alone gave (+1/0) at 0.22 eV. A still larger cell might move (+2/+1) and (+1/0) by up to as much again, either way.", "At a charge of +2, it has 4 Sb at 2.75 Å, where In had 4 Sb at 2.82 Å. At a charge of +1, with one unpaired electron and 71% of the atoms' spin on four Sb and one As, it has 4 Sb at 2.75 to 2.79 Å, where In had 4 Sb at 2.82 Å. At a charge of 0, it has 4 Sb at 2.75 to 2.82 Å, where In had 4 Sb at 2.82 Å.", "With the Fermi level at the valence-band top, the formation energy is 4.04 eV at a charge of −2, 5.57 eV at −3 and 7.17 eV at −4. By these runs those charges are never stable, and in a larger cell the defect may not keep them.", "The level (+2/+1) lies inside r²SCAN's own valence band, and would leave the gap if it moved with that edge to HSE06's.", "The chemical potentials rest on energies at 0 K in r²SCAN+rVV10, by our DFT code, of the elements, the host and any competing phases, each relaxed within its symmetry and searched for lower magnetic states in small cells. Those phases were picked from lists of known and predicted crystals by earlier calculations and learned potentials' estimates, so one may have been missed. Unmeasured cells that seem to be only the host with a little of the guest weren't counted."], "on HSE06": ["Our DFT code then relaxed the perfect cell and seven of the defect's structures in HSE06, on the same lattice but without dispersion forces. The perfect cell's atoms hardly moved. The valence-band top is the perfect cell's highest level, moved by HSE06's step from its k-point to the true top, and the gap of 0.4 eV is HSE06's by our DFT code. Spin–orbit coupling is left out, and may narrow that gap by up to a few tenths of an eV.", "At each structure's end our DFT code searched for a lower electronic state, with the net spin free. The atoms were held in that search, so it can miss a state that is lower only once they have moved. For the states that count it found none more than 0.03 eV lower.", "With r²SCAN+rVV10, VASP also relaxed the states that are stable or nearly so in a larger supercell, of 128 atoms whose images lie 18.4 Å apart, and corrected them likewise. That changed their energies by −0.09 eV at +2, +0.03 eV at +1 and +0.16 eV at 0. In that cell they and the perfect crystal were last relaxed with four k-points in place of one, which by itself changed their energies by up to 0.05 eV. HSE06 wasn't run in that cell, and its energies at those charges are given the same changes. A still larger cell might move a level by up to as much again, either way. Any other charge takes the change of the nearest one that was repeated.", "As the Fermi level rises through the gap, the defect's charge goes from +2 to +1, then 0. (+2/+1) lies 0.03 eV above the valence-band top and 0.33 eV below the conduction-band bottom. (+1/0) lies 0.34 eV above the valence-band top and 0.02 eV below the conduction-band bottom. No negative state was found to be stable in the gap.", "Counting from the valence-band top, the study from r²SCAN+rVV10's energies, in the same gap, has (+2/+1) at 0.01 eV; (+1/0) at 0.35 eV.", "At a charge of +2, it has 4 Sb at 2.74 Å, where In had 4 Sb at 2.82 Å. At a charge of +1, with one unpaired electron and 64% of the atoms' spin on four Sb and one As, it has 4 Sb at 2.75 to 2.79 Å, where In had 4 Sb at 2.82 Å. At a charge of 0, it has 4 Sb at 2.75 to 2.82 Å, where In had 4 Sb at 2.82 Å.", "The defect's own relaxation in HSE06 gained 0.01 eV at +2, 0.00 eV at +1, 0.00 eV at 0, 0.02 eV at −1, 0.03 eV at −2, 0.07 eV at −3 and 0.07 eV at −4."], "on DD-RSH-CAM": ["Our DFT code then relaxed the perfect cell and seven of the defect's structures in DD-RSH-CAM, on the same lattice but without dispersion forces. The perfect cell's atoms hardly moved. The valence-band top is the perfect cell's highest level, moved by DD-RSH-CAM's step from its k-point to the true top, and the gap of 0.4 eV is DD-RSH-CAM's by our DFT code. Spin–orbit coupling is left out, and may narrow that gap by up to a few tenths of an eV. DD-RSH-CAM's share of exact exchange falls from 100% at short range to 7% at long range, which is the inverse of the crystal's electronic permittivity, and is half way between at 0.4 Å.", "At each structure's end our DFT code searched for a lower electronic state, with the net spin free. The atoms were held in that search, so it can miss a state that is lower only once they have moved. For the states that count it found none more than 0.03 eV lower.", "With r²SCAN+rVV10, VASP also relaxed the states that are stable or nearly so in a larger supercell, of 128 atoms whose images lie 18.4 Å apart, and corrected them likewise. That changed their energies by −0.09 eV at +2, +0.03 eV at +1 and +0.16 eV at 0. In that cell they and the perfect crystal were last relaxed with four k-points in place of one, which by itself changed their energies by up to 0.05 eV. DD-RSH-CAM wasn't run in that cell, and its energies at those charges are given the same changes. A still larger cell might move a level by up to as much again, either way. Any other charge takes the change of the nearest one that was repeated.", "As the Fermi level rises through the gap, the defect's charge goes from +2 to +1, then 0. (+2/+1) lies 0.03 eV above the valence-band top and 0.41 eV below the conduction-band bottom. (+1/0) lies 0.34 eV above the valence-band top and 0.10 eV below the conduction-band bottom. No negative state was found to be stable in the gap.", "Counting from the valence-band top, the study from r²SCAN+rVV10's energies, in HSE06's gap of 0.4 eV, has (+2/+1) at 0.01 eV; (+1/0) at 0.35 eV. That puts (+2/+1) 0.36 eV and (+1/0) 0.02 eV below HSE06's conduction-band bottom.", "At a charge of +2, it has 4 Sb at 2.73 Å, where In had 4 Sb at 2.82 Å. At a charge of +1, with one unpaired electron and 64% of the atoms' spin on four Sb and one As, it has 4 Sb at 2.75 to 2.79 Å, where In had 4 Sb at 2.82 Å. At a charge of 0, it has 4 Sb at 2.75 to 2.82 Å, where In had 4 Sb at 2.82 Å.", "The defect's own relaxation in DD-RSH-CAM gained 0.01 eV at +2, 0.00 eV at +1, 0.00 eV at 0, 0.03 eV at −1, 0.01 eV at −2, 0.02 eV at −3 and 0.02 eV at −4."]}, "run_times": ["HSE06 single point, with a search for lower states, in our DFT code (54 atoms): 195 s on 8 vCPUs (AMD EPYC).", "HSE06 relaxation, with a search for lower states, in our DFT code, 8 runs (54 atoms): 96 to 1,033 s each on 8 vCPUs (AMD EPYC, Intel Xeon).", "HSE06 band edges of the host in our DFT code (2 atoms): 6 s on 16 vCPUs (AMD EPYC).", "DD-RSH-CAM single point, with a search for lower states, in our DFT code (54 atoms): 255 s on 8 vCPUs (AMD EPYC).", "DD-RSH-CAM relaxation, with a search for lower states, in our DFT code, 8 runs (54 atoms): 141 to 898 s each on 8 vCPUs (AMD EPYC, Intel Xeon).", "DD-RSH-CAM band edges of the host in our DFT code (2 atoms): 6 s on 16 vCPUs (AMD EPYC).", "HSE06 single point of a reference in our DFT code, 2 runs (1 to 2 atoms): 15 to 28 s each on 8 vCPUs (AMD EPYC).", "r²SCAN+rVV10 single point, with a search for lower states, in our DFT code, 4 runs (54 atoms): 51 to 252 s each on 8 vCPUs (AMD EPYC, Intel Xeon).", "r²SCAN+rVV10 single point of a reference in our DFT code, 2 runs (1 to 2 atoms): 3 to 8 s each on 8 vCPUs (AMD EPYC, Intel Xeon)."]}